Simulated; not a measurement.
{"formula": "Ti2AuIn", "space_group": "P4/mmm", "property": "relaxed structure and formation energy", "method": {"name": "r²SCAN", "program": "our DFT code", "known_error": "On alloys and other crystals with few anions or none in our tests, it missed measured formation enthalpies by 0.05 eV per atom and volumes by 1.5% on average. Its competing phases and elements may have used any of our builds. Put on one zero, their energies agreed within 0.13 meV per atom in nine of ten, but about one magnetic run in fifty ended in another state."}, "notes": ["A learned potential took the relaxation's first steps, and DFT finished it. No distortion of lower symmetry was looked for, except any that an order of spins or orbitals brings, so the crystal may be unstable against one.", "The values with spin–orbit coupling rest on a further run, with no atom moved and the spins started along c. All the others leave it out. In our tests on six compounds, our DFT code and VASP differed by 0.01 eV per atom on average in the coupling's effect on the formation energy.", "The hull is built from a list of measured and predicted phases of these elements, in the same method. Most of those were relaxed by a learned potential and then loosely by DFT, which in a few left the potential's cell as it was.", "In our tests the cohesive energies of 22 transition metals missed by 0.4 eV per atom on average, and a compound carries its elements' errors in proportion.", "The states at the Fermi level are averaged over about 0.1 eV.", "The formation energy is relative to ω-Ti (lower in r²SCAN than its usual form), fcc Au and tetragonal In.", "r²SCAN can give a metal moments that are too large, or that the real one lacks, and can choose the wrong order."], "caution": "Some of these results are doubtful; see the notes after them.", "values": {"formation_energy_eV_per_atom": -0.398, "energy_above_hull_meV_per_atom": 0, "cohesive_energy_eV_per_atom": 4.2, "band_gap_eV": 0.0, "states_at_fermi_level_per_eV_per_atom": 0.55, "unenhanced_sommerfeld_coefficient_mJ_per_K2_per_mol_of_atoms": 1.3, "density_g_per_cm3": 9.45, "volume_Å3_per_atom": 17.89, "magnetic_order": "ferromagnetic", "kind_of_order_is_decided_in_this_method": false, "net_moment_μB_per_formula_unit": 2.21, "formation_energy_with_spin_orbit_eV_per_atom": -0.422, "band_gap_with_spin_orbit_eV": 0.0, "states_at_fermi_level_with_spin_orbit_per_eV_per_atom": 0.56, "dimensions_of_bonding": 3, "is_polar": false, "nearest_neighbours_Å": {"Au–In": 2.89, "Ti–Ti": 2.89}, "neighbours": {"Ti": "4 Ti at 2.89 Å, 4 Au at 2.96 Å and 4 In at 2.96 Å [cuboctahedron]", "Au": "4 In at 2.89 Å and 8 Ti at 2.96 Å [cuboctahedron]", "In": "4 Au at 2.89 Å and 8 Ti at 2.96 Å [cuboctahedron]"}, "lowest_mixture_of_other_formulas": [{"formula": "TiAu", "space_group": "Pmma", "share_of_atoms": 0.35, "formation_energy_eV_per_atom": -0.478, "structure_is_from": "the Materials Project"}, {"formula": "Ti2In5", "space_group": "P4/mbm", "share_of_atoms": 0.35, "formation_energy_eV_per_atom": -0.251, "structure_is_from": "the Materials Project"}, {"formula": "Ti3Au", "space_group": "Pm-3n", "share_of_atoms": 0.3, "formation_energy_eV_per_atom": -0.387, "structure_is_from": "the Materials Project"}], "energy_above_that_mixture_meV_per_atom": -27}, "structure": {"cell": {"a": 4.09, "c": 4.278}, "sites": [["Ti", "2e", 0, 0.5, 0.5], ["Au", "1a", 0, 0, 0], ["In", "1c", 0.5, 0.5, 0]], "relaxed_in": "r²SCAN", "before_relaxation": {"source": "a calculated one from the Alexandria database", "space_group": "P4/mmm", "cell": {"a": 4.149, "c": 4.205}, "sites": [["Ti", "2e", 0, 0.5, 0.5], ["Au", "1a", 0, 0, 0], ["In", "1c", 0.5, 0.5, 0]]}}, "notes_on_the_results": {"notes": ["Another structure of this formula, one from our own calculations in space group I4/mmm, lies 1 meV per atom below the crystal, which counts as a tie, and has nearly the same volume.", "The magnetic order is undecided, since the lowest states are too close to rank with confidence."]}, "run_times": {"relaxation_and_ground_state": ["The learned potential PET-MAD, first guess at the structure, which DFT may not use (4 atoms): 17 s on 4 vCPUs (AMD EPYC).", "Our DFT code, r²SCAN single point, 12 runs: from 7 s (4 atoms, 128 k-points, spin-polarised) to 30 s (16 atoms, 160 k-points, spin-polarised, light settings) on 4 vCPUs (AMD EPYC), summing to 3.0 min.", "Our DFT code, r²SCAN single point, 6 runs (spin-polarised): from 10 s (16 atoms, 192 k-points, light settings) to 46 s (16 atoms, 720 k-points) on 16 vCPUs (AMD EPYC), summing to 2.0 min.", "Our DFT code, r²SCAN relaxation (4 atoms, 588 k-points, spin-polarised, 7 steps): 25 s on 4 vCPUs (AMD EPYC).", "Our DFT code, r²SCAN relaxation, 7 runs (spin-polarised): from 15 s (4 atoms, 2,816 k-points, 5 steps) to 94 s (16 atoms, 720 k-points, 5 steps) on 16 vCPUs (AMD EPYC), summing to 3.9 min.", "Our DFT code, r²SCAN single point with band energies (4 atoms, 2,880 k-points, bands at 283 k-points, spin-polarised): 17 s on 16 vCPUs (AMD EPYC).", "Our DFT code, r²SCAN single point with density of states (4 atoms, 2,000 k-points, spin-polarised): 29 s on 4 vCPUs (AMD EPYC).", "Our DFT code, r²SCAN+SOC single point with density of states (4 atoms, 2,000 k-points): 20 s on 16 vCPUs (AMD EPYC).", "Together these used 2.0 vCPU-hours."]}}